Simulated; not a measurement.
{"formula": "HfPtSi", "space_group": "Pnma", "property": "relaxed structure and formation energy", "method": {"name": "r²SCAN", "program": "our DFT code", "known_error": "On alloys and other crystals with few anions or none in our tests, it missed measured formation enthalpies by 0.05 eV per atom and volumes by 1.5% on average. Its competing phases and elements may have used one too. Put on one zero, their energies agreed within 0.13 meV per atom in nine of ten, but about one magnetic run in fifty ended in another state."}, "notes": ["A learned potential took the relaxation's first steps, and DFT finished it. No distortion of lower symmetry was looked for, except any that an order of spins or orbitals brings, so the crystal may be unstable against one.", "The values with spin–orbit coupling rest on a further run, with no atom moved. All the others leave it out. In our tests on six compounds, our DFT code and VASP differed by 0.01 eV per atom on average in the coupling's effect on the formation energy.", "The hull is built from a list of measured and predicted phases of these elements, in the same method. Most of those were relaxed by a learned potential and then loosely by DFT, which in a few left the potential's cell as it was.", "In our tests the cohesive energies of 22 transition metals missed by 0.4 eV per atom on average, and a compound carries its elements' errors in proportion.", "The states at the Fermi level are averaged over about 0.1 eV.", "The formation energy is relative to hcp Hf, fcc Pt and diamond Si.", "Our list of phases has no other structure of this formula, so none was compared."], "values": {"formation_energy_eV_per_atom": -1.163, "energy_above_hull_meV_per_atom": 0, "cohesive_energy_eV_per_atom": 6.73, "band_gap_eV": 0.0, "states_at_fermi_level_per_eV_per_atom": 0.07, "unenhanced_sommerfeld_coefficient_mJ_per_K2_per_mol_of_atoms": 0.16, "density_g_per_cm3": 13.9, "volume_Å3_per_atom": 16.0, "magnetic_order": "none", "formation_energy_with_spin_orbit_eV_per_atom": -1.153, "band_gap_with_spin_orbit_eV": 0.0, "states_at_fermi_level_with_spin_orbit_per_eV_per_atom": 0.07, "dimensions_of_bonding": 3, "is_polar": false, "nearest_neighbours_Å": {"Pt–Si": 2.47, "Hf–Si": 2.73}, "neighbours": {"Hf": "5 Si (3 at 2.73 and 2 at 2.83 Å), 6 Pt (2 at 2.96, 3 at 3.03 and 1 at 3.09 Å) and 4 Hf (2 at 3.31 and 2 at 3.46 Å)", "Pt": "4 Si (1 at 2.47, 2 at 2.48 and 1 at 2.56 Å), 2 Pt at 2.89 Å and 6 Hf (2 at 2.96, 3 at 3.03 and 1 at 3.09 Å) [distorted cuboctahedron]", "Si": "4 Pt (1 at 2.47, 2 at 2.48 and 1 at 2.56 Å) and 5 Hf (3 at 2.73 and 2 at 2.83 Å)"}, "shortest_distances_of_other_pairs_Å": {"Si–Si": 3.8}, "lowest_mixture_of_other_formulas": [{"formula": "Hf3Pt2Si3", "space_group": "Cmcm", "share_of_atoms": 0.667, "formation_energy_eV_per_atom": -1.052, "structure_is_by_analogy": true}, {"formula": "Pt2HfSi", "space_group": "Cmcm", "share_of_atoms": 0.333, "formation_energy_eV_per_atom": -1.095, "structure_is_from": "OQMD"}], "energy_above_that_mixture_meV_per_atom": -97}, "measured": ["Measured at an unlisted temperature: a = 6.549 Å, b = 3.883 Å and c = 7.506 Å (Yashiro et al., Journal of Alloys and Compounds 298, 51, 2000; COD 1522277). The relaxed volume is 0.6% larger. In the measured cell, the relaxed fractional coordinates put every atom within 0.03 Å of its measured place.", "Measured: volume 15.91 Å³/atom (diffraction)."], "structure": {"cell": {"a": 6.565, "b": 3.887, "c": 7.524}, "sites": [["Hf", "4c", 0.0251, 0.25, 0.177], ["Pt", "4c", 0.145, 0.25, 0.5656], ["Si", "4c", 0.2611, 0.25, 0.8776]], "relaxed_in": "r²SCAN", "before_relaxation": {"source": "a measured one from the Crystallography Open Database", "space_group": "Pnma", "cell": {"a": 6.549, "b": 3.883, "c": 7.506}, "sites": [["Hf", "4c", 0.0257, 0.25, 0.1779], ["Pt", "4c", 0.1448, 0.25, 0.5631], ["Si", "4c", 0.2573, 0.25, 0.8777]]}}, "notes_on_the_results": {"notes": ["The relaxed crystal is itself among the listed phases, one from the Materials Project, and the Materials Project or the COD lists a sample in its space group.", "No lower state came from starting with parallel spins.", "It has no gap, as the valence and conduction bands overlap, by at least 0.32 eV.", "With spin–orbit coupling it has no gap, as the valence and conduction bands overlap by at least 0.27 eV. Without it there is none, as they overlap by at least 0.32 eV. The two overlaps come from different k-points, so a change in them needn't all be the coupling's."]}, "run_times": {"relaxation_and_ground_state": ["Our DFT code, r²SCAN single point, 4 runs (12 atoms): from 14 s (168 k-points, light settings) to 32 s (168 k-points, spin-polarised, light settings) on 4 vCPUs (Intel Xeon), summing to 90 s.", "Our DFT code, r²SCAN single point (12 atoms, 480 k-points): 11 s on 16 vCPUs (Intel Xeon).", "Our DFT code, r²SCAN relaxation (12 atoms, 224 k-points, 6 steps): 20 s on 16 vCPUs (Intel Xeon).", "Our DFT code, r²SCAN single point with band energies, 2 runs (12 atoms, 240 k-points): 21 s (bands at 204 k-points) and 23 s (bands at 651 k-points) on 16 vCPUs (Intel Xeon).", "Our DFT code, r²SCAN single point with band energies, 2 runs (12 atoms, 240 k-points): 32 s (bands at 24 k-points) and 33 s (bands at 17 k-points) on 4 vCPUs (Intel Xeon).", "Our DFT code, r²SCAN single point with density of states (12 atoms, 108 k-points, 864-point k-mesh for the density of states): 14 s on 16 vCPUs (Intel Xeon).", "Our DFT code, r²SCAN+SOC single point with density of states (12 atoms, 108 k-points, 864-point k-mesh for the density of states): 4.7 min on 16 vCPUs (Intel Xeon).", "Our DFT code, r²SCAN+SOC single point with band energies (12 atoms, 108 k-points, bands at 15 k-points): 21 s on 16 vCPUs (Intel Xeon).", "Together these used 1.9 vCPU-hours."]}}